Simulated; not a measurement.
{"subject": "Diffusion of one C adatom on Mo(100)", "series": ["Adatoms on Mo(100), in which the adatom changes", "C adatoms on metals' bcc (100) faces, in which the substrate's metal changes"], "substrate": "The cell has Mo₉₆ and one adatom, in 12.52 × 12.52 Å at 90°, and is 23.3 Å high. It was cut from the bcc crystal (a = 3.130 Å in PBEsol), and its lowest 32 atoms are held. The clean slab was relaxed in each semilocal method, also from one random shake, which found nothing lower by over 0.02 eV. No other reconstruction was tried, whatever the real face does.", "method": {"PBEsol": "Plane-wave PAW in the DFT code, with a cutoff of 420 eV (the middle of a smooth one), 3 × 3 k-points centred on Γ, Gaussian smearing of 0.15 eV extrapolated to zero, and a dipole correction. Sites and saddles were run without spin, unless a test of each found a lower magnetic state. Each site and saddle is converged to 0.03 eV/Å on DFT's own forces, and each saddle's DFT curvature along its path is negative or nearly zero, unless a doubt says otherwise. Forces had an SCF tolerance of 1e-6 eV an atom, which is looser than the default. Each energy had the default, and the program's search for lower electronic states. In a magnetic slab that search keeps the order of the slab's moments.", "r²SCAN+rVV10": "Converged in the same way at its own lattice constant (+0.4%), with a cutoff of 450 eV. Its points began at PBEsol's, and it had no search of its own for other sites or paths.", "RPBE": "Converged in the same way at its own lattice constant (+1.4%), with a cutoff of 420 eV. Its points began at PBEsol's, and it had no search of its own for other sites or paths.", "search": "The learned potential PET-MAD-S v1.6.0 and then PET-OMAD-S v1.0.0, corrected to this case's 72 PBEsol points, proposed the structures. From 9 unlike places it found 4 sites and traced 19 paths between sites. Exchange with the surface's atoms isn't covered. Every energy here is DFT's, but which sites a saddle joins, and the stability of each point in other directions, rest on that corrected potential.", "left_out": "The energies have no zero-point or thermal part, and no spin–orbit coupling. The cell is neutral, and the surface has no defects but those named."}, "known_errors": ["Against 87 measured barriers on flat faces, mostly of metals, r²SCAN+rVV10's median error is 26% (0.08 eV), more often too high than too low, which misses our mark of 20%. Between cases that share an adatom or a substrate and differ by over 0.1 eV, it has the right order in 169 of 186 pairs, with a mean error of 47% of the mean difference. The measurements have errors too, and those of different laboratories sometimes differ severalfold. On the 67 that all three have, the median errors are 25% in r²SCAN+rVV10, 26% in PBEsol and 19% in RPBE.", "Against 26 measured adsorption energies of metal atoms, nearly all on metals, r²SCAN+rVV10's median error is 26% (0.53 eV; always guessing the measured median gives 15%), and it binds too strongly in 21. That misses our mark of 10%.", "A harder search from other starts, begun on another potential, was made for 24 random cases of this sort. It changed none of 31 barriers by over 0.03 eV, and 2 more had a value in only one of the searches. Rearranged structures are only met by chance, and it met one over 0.1 eV below the usual search's lowest in 1 of those cases. In one its lowest site was 1.6 eV (20%) higher.", "In 15 random cases on flat metals, two more layers with a finer k-mesh and more vacuum changed barriers by a mean of 0.01 eV (2% of their mean size) and at most 0.03 eV, and adsorption energies by a mean of 0.04 eV (1% or less of their mean size) and at most 0.14 eV. In 1 case the larger cell gave no barrier. In one more the two cells' lowest sites were unlike structures, 2.8 eV apart.", "In 11 random cases on flat metals, a wider cell changed barriers by a mean of 0.01 eV (3% of their mean size) and at most 0.07 eV, and adsorption energies by a mean of 0.04 eV (1% of their mean size) and at most 0.11 eV. In one more the two cells' lowest sites were unlike structures, 1.1 eV apart."], "meanings": "An adsorption energy is from the clean slab and the free atom, and is negative where the atom binds. A barrier for hopping is the highest saddle on the lowest route that was found from the adatom's lowest site to a copy of it, less that site's energy. A structure counts as rearranged, and not as a site, if an atom of the slab has left its place, or if the adatom lies over 2 Å below where it would touch the slab from above (by covalent radii).", "doubts": ["Some of these results are doubtful; see the notes after them."], "energies_eV": {"barrier for hopping, in the easiest direction": {"PBEsol": 1.851, "r²SCAN+rVV10": 1.771, "RPBE": 1.72}, "barrier for hopping, in any other direction": {"PBEsol": 1.874, "r²SCAN+rVV10": 1.788, "RPBE": 1.735}, "adsorption energy": {"PBEsol": -9.784, "r²SCAN+rVV10": -9.028, "RPBE": -8.642}}, "agreement_between_methods": ["The barrier for hopping spans 0.131 eV among these 3 methods, or 7% of their mean size.", "The adsorption energy spans 1.142 eV among these 3 methods, or 12% of their mean size.", "They agree on the sign of each energy that more than one of them gives."], "rates_per_second": {"about": "At 25, 100, 250 and 400 °C, for crossing one copy of that saddle from the site that its barrier counts from, by transition-state theory with no tunnelling or recrossing. Every method takes PBEsol's prefactors, which treat the adatom alone, on a held slab, as a quantum harmonic oscillator. The prefactors haven't been checked against measurements, and an error of 0.1 eV in a barrier changes a rate 49-fold at 25 °C and 5.6-fold at 400 °C.", "hopping, in the easiest direction": {"prefactor": "1.6e13, 1.5e13, 1.4e13, 1.4e13 (from vibrations of 14.7, 14.9 and 16.8 THz at the site, and 13.9 and 19.2 THz across the saddle)", "PBEsol": "8.3e-19, 1.5e-12, 2.1e-5, 2.0e-1", "r²SCAN+rVV10": "1.9e-17, 1.8e-11, 1.3e-4, 7.8e-1", "RPBE": "1.4e-16, 9.0e-11, 3.9e-4, 1.9e0", "fastest_over_slowest": "1.6e2, 59, 18, 9.6"}, "hopping, in any other direction": {"prefactor": "1.5e13, 1.4e13, 1.4e13, 1.3e13 (from vibrations of 14.7, 14.9 and 16.8 THz at the site, and 14.1 and 19.9 THz across the saddle)", "PBEsol": "3.1e-19, 7.0e-13, 1.2e-5, 1.3e-1", "r²SCAN+rVV10": "8.9e-18, 1.0e-11, 8.1e-5, 5.5e-1", "RPBE": "7.0e-17, 5.3e-11, 2.6e-4, 1.4e0", "fastest_over_slowest": "2.2e2, 75, 22, 11"}}, "routes_in_PBEsol": {"barrier for hopping, in the easiest direction": "On the corrected potential the route has 4 moves, of 1.6, 1.6, 1.6 and 1.6 Å, and advances by (-3.1, 3.1) Å.", "barrier for hopping, in any other direction": "On the corrected potential the route has 6 moves, of 0.0, 1.6, 1.6, 0.0, 1.6 and 1.6 Å, and advances by (-6.3, 0.0) Å. A move of under 0.3 Å is the surface's own rearrangement, such as a dimer's flip."}, "sites_and_saddles_in_PBEsol": {"lowest site": {"place": "0.2 Å from a fourfold hollow", "nearest_neighbours_A": "1 Mo at 2.13, 3 Mo at 2.14, 1 Mo at 2.19", "height_over_the_clean_slab's_outermost_atom_A": 0.6, "most_displaced_atom_of_the_slab": "Mo, by 0.44 Å", "adatom's_Bader_charge_e": -1.29, "adatom's_Hirshfeld_moment_muB": 0.0, "change_in_the_work_function_eV": -0.04, "atoms_around_the_adatom_A": "C 0.00 0.00 0.00; Mo -1.45 -1.45 -0.57; Mo 1.46 1.46 -0.56; Mo 1.48 -1.44 -0.56; Mo -1.44 1.48 -0.56; Mo 0.00 0.00 -2.19; Mo 0.00 3.12 -2.00; Mo 3.12 -0.01 -2.00; Mo -3.14 -0.01 -2.00; Mo -0.01 -3.14 -2.00"}, "saddle of the hop in the easiest direction": {"energy_over_the_lowest_site_eV": 1.851, "place": "0.6 Å from a bridge", "nearest_neighbours_A": "1 Mo at 1.96, 1 Mo at 2.00, 1 Mo at 2.08", "height_over_the_clean_slab's_outermost_atom_A": 0.35, "most_displaced_atom_of_the_slab": "Mo, by 0.44 Å", "adatom's_Bader_charge_e": -1.15, "adatom's_Hirshfeld_moment_muB": 0.0, "change_in_the_work_function_eV": 0.01, "adatom's_rough_share_of_the_motion_along_the_path": 0.74, "atoms_around_the_adatom_A": "C 0.00 0.00 0.00; Mo 1.87 0.59 -0.16; Mo -1.88 0.63 -0.21; Mo -0.13 -1.01 -1.82; Mo 1.27 -2.36 -0.33; Mo -0.08 2.10 -1.69; Mo -1.66 -2.80 -0.33; Mo 3.05 -1.04 -1.76; Mo 1.48 0.56 -3.33; Mo -1.67 0.58 -3.34; Mo -3.21 -1.00 -1.79; Mo -1.65 3.54 -0.36; Mo 1.45 3.65 -0.38; Mo 3.05 2.16 -1.81"}, "saddle of the hop in another direction": {"energy_over_the_lowest_site_eV": 1.874, "place": "0.5 Å from a bridge", "nearest_neighbours_A": "1 Mo at 1.96, 1 Mo at 1.97, 1 Mo at 2.07", "height_over_the_clean_slab's_outermost_atom_A": 0.35, "most_displaced_atom_of_the_slab": "Mo, by 0.52 Å", "adatom's_Bader_charge_e": -1.14, "adatom's_Hirshfeld_moment_muB": 0.0, "change_in_the_work_function_eV": -0.01, "adatom's_rough_share_of_the_motion_along_the_path": 0.73, "atoms_around_the_adatom_A": "C 0.00 0.00 0.00; Mo -1.85 0.62 -0.18; Mo 1.86 0.62 -0.19; Mo 0.02 -1.10 -1.76; Mo 0.01 2.06 -1.70; Mo -1.48 -2.57 -0.37; Mo 1.54 -2.71 -0.37; Mo -1.56 0.50 -3.31; Mo 1.59 0.50 -3.32; Mo -3.12 -1.09 -1.76; Mo 3.14 -1.09 -1.77; Mo -1.52 3.56 -0.37; Mo 1.54 3.56 -0.37"}, "other site 1": {"energy_over_the_lowest_site_eV": 0.0, "place": "0.2 Å from a fourfold hollow", "nearest_neighbours_A": "1 Mo at 2.13, 3 Mo at 2.14, 1 Mo at 2.19", "height_over_the_clean_slab's_outermost_atom_A": 0.6, "most_displaced_atom_of_the_slab": "Mo, by 0.37 Å", "adatom's_Bader_charge_e": -1.29, "adatom's_Hirshfeld_moment_muB": 0.0, "change_in_the_work_function_eV": -0.04, "atoms_around_the_adatom_A": "C 0.00 0.00 0.00; Mo 1.45 1.45 -0.57; Mo -1.46 -1.46 -0.56; Mo -1.47 1.44 -0.56; Mo 1.44 -1.47 -0.56; Mo 0.00 0.00 -2.19; Mo -3.12 0.01 -2.00; Mo 0.01 -3.12 -2.00; Mo 0.01 3.14 -1.99; Mo 3.14 0.01 -2.00"}, "other site 2": {"energy_over_the_lowest_site_eV": 1.505, "place": "a bridge", "nearest_neighbours_A": "2 Mo at 1.95, 2 Mo at 2.18", "height_over_the_clean_slab's_outermost_atom_A": 0.2, "most_displaced_atom_of_the_slab": "Mo, by 0.56 Å", "adatom's_Bader_charge_e": -1.19, "adatom's_Hirshfeld_moment_muB": 0.0, "change_in_the_work_function_eV": 0.05, "atoms_around_the_adatom_A": "C 0.00 0.00 0.00; Mo 1.95 0.00 -0.06; Mo -1.95 0.00 -0.06; Mo -0.01 -1.57 -1.50; Mo 0.01 1.57 -1.50; Mo 1.61 3.14 -0.24; Mo -1.61 -3.14 -0.24; Mo 1.56 0.01 -3.18; Mo -1.56 -0.01 -3.18; Mo 1.72 -3.28 -0.20; Mo -1.73 3.28 -0.20; Mo 3.12 -1.58 -1.67; Mo -3.12 1.57 -1.67; Mo 3.14 1.60 -1.63; Mo -3.15 -1.60 -1.63"}, "other site 3": {"energy_over_the_lowest_site_eV": 1.505, "place": "a bridge", "nearest_neighbours_A": "2 Mo at 1.95, 2 Mo at 2.18", "height_over_the_clean_slab's_outermost_atom_A": 0.2, "most_displaced_atom_of_the_slab": "Mo, by 0.48 Å", "adatom's_Bader_charge_e": -1.19, "adatom's_Hirshfeld_moment_muB": 0.0, "change_in_the_work_function_eV": 0.05, "atoms_around_the_adatom_A": "C 0.00 0.00 0.00; Mo 1.95 0.01 -0.06; Mo -1.95 0.00 -0.06; Mo 0.01 -1.57 -1.50; Mo -0.01 1.58 -1.50; Mo 1.61 -3.14 -0.23; Mo -1.61 3.14 -0.23; Mo 1.56 -0.01 -3.17; Mo -1.56 0.01 -3.17; Mo 1.72 3.28 -0.20; Mo -1.73 -3.29 -0.20; Mo -3.12 -1.57 -1.66; Mo 3.12 1.58 -1.66; Mo 3.14 -1.60 -1.63; Mo -3.15 1.60 -1.63"}}, "clean_surface": {"work_function_eV": {"PBEsol": 4.1, "r²SCAN+rVV10": 4.1, "RPBE": 3.81}, "top_layer's_d_band_centre_from_the_Fermi_level_eV": {"PBEsol": {"Mo": -0.02}}, "largest_Hirshfeld_moment_of_an_atom_muB": {"PBEsol": 0.0, "r²SCAN+rVV10": 0.69, "RPBE": 0.0}}, "free_atom": {"moment_muB": {"PBEsol": 2.0, "r²SCAN+rVV10": 2.0, "RPBE": 2.0}}, "notes_on_the_results": {"doubts": ["At the lowest site an atom far from the adatom has moved by 0.4 Å, so its energy probably depends on the cell's size.", "At the saddle of the hop in the easiest direction an atom far from the adatom has moved by 0.4 Å, so its energy probably depends on the cell's size.", "At the other site 2 an atom far from the adatom has moved by 0.4 Å, so its energy probably depends on the cell's size.", "At the other site 3 an atom far from the adatom has moved by 0.5 Å, so its energy probably depends on the cell's size.", "The clean slab is magnetic in r²SCAN+rVV10 (up to 0.69 μB on an atom), but not in PBEsol and RPBE. That magnetism may be an error of the functional, which its values then carry."]}, "run_times": ["r²SCAN+rVV10 relaxation of a bulk metal in the DFT code (1 atoms): 9 s on 8 vCPUs (AMD EPYC).", "r²SCAN+rVV10 relaxation of a clean slab (96 atoms): 3,451 s on 16 vCPUs (AMD EPYC).", "PBEsol relaxation of a bulk metal in the DFT code (1 atoms): 7 s on 8 vCPUs (AMD EPYC).", "PBEsol relaxation of a clean slab, 2 runs (96 atoms): 278 to 531 s each on 16 vCPUs (AMD EPYC).", "search for sites and paths on the learned potential PET-MAD-S v1.6.0 (97 atoms): 192 s on 8 vCPUs (AMD EPYC).", "PBEsol single points that steer the search in the DFT code, 6 runs (97 atoms): 64 to 391 s each on 16 vCPUs (AMD EPYC, AMD EPYC 9755, Intel Xeon 6975P-C).", "search for sites and paths on the learned potential PET-OMAD-S v1.0.0, corrected to the DFT points so far, 5 runs (97 atoms): 558 to 1,246 s each on 8 vCPUs (AMD EPYC).", "PBEsol points that settle a minimum, and its search for lower states, in the DFT code, 4 runs (97 atoms): 607 to 1,538 s each on 16 vCPUs (Intel Xeon).", "PBEsol points that settle a saddle, and its search for lower states, in the DFT code, 7 runs (97 atoms): 795 to 2,604 s each on 16 vCPUs (AMD EPYC, Intel Xeon).", "search for sites and paths on the learned potential PET-OMAD-S v1.0.0, corrected to the DFT points so far, 3 runs (97 atoms): 614 to 944 s each on 16 vCPUs (AMD EPYC).", "PBEsol single point of a clean slab, with the search for lower states, in the DFT code (96 atoms): 424 s on 16 vCPUs (AMD EPYC).", "PBEsol states of a free atom in the DFT code (1 atoms): 39 s on 8 vCPUs (AMD EPYC).", "PBEsol single points for the adatom's vibrations in the DFT code, 3 runs (97 atoms): 211 to 341 s each on 16 vCPUs (AMD EPYC).", "r²SCAN+rVV10 single point of a clean slab, with the search for lower states, in the DFT code (96 atoms): 1,305 s on 16 vCPUs (AMD EPYC).", "r²SCAN+rVV10 states of a free atom in the DFT code (1 atoms): 32 s on 8 vCPUs (AMD EPYC).", "r²SCAN+rVV10 points that settle a minimum, and its search for lower states, in the DFT code, 2 runs (97 atoms): 819 to 937 s each on 32 vCPUs (AMD EPYC).", "r²SCAN+rVV10 points that settle a saddle, and its search for lower states, in the DFT code, 2 runs (97 atoms): 2,939 to 5,170 s each on 32 vCPUs (Intel Xeon).", "RPBE relaxation of a bulk metal in the DFT code (1 atoms): 7 s on 8 vCPUs (AMD EPYC).", "RPBE relaxation of a clean slab, 2 runs (96 atoms): 254 to 824 s each on 16 vCPUs (AMD EPYC).", "RPBE single point of a clean slab, with the search for lower states, in the DFT code (96 atoms): 613 s on 16 vCPUs (AMD EPYC).", "RPBE states of a free atom in the DFT code (1 atoms): 84 s on 8 vCPUs (AMD EPYC 9755).", "RPBE points that settle a minimum, and its search for lower states, in the DFT code, 2 runs (97 atoms): 1,118 to 1,169 s each on 16 vCPUs (Intel Xeon).", "RPBE points that settle a saddle, and its search for lower states, in the DFT code, 2 runs (97 atoms): 961 to 1,085 s each on 16 vCPUs (AMD EPYC)."]}